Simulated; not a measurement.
{"formula": "K2Np3TiO12", "space_group": "R-3m", "property": "band gap", "method": {"name": "HSE06, without phonons or spin–orbit coupling", "program": "dft", "known_error": "We have no test on such magnets, and in our tests on four magnetic dioxides of actinides HSE06 missed the measured gap by 0.3 eV on average."}, "notes": ["Whether the gap is direct is judged in the zone of the magnetic cell, which is twice as large as the crystal's primitive cell and folds its bands.", "Spin–orbit coupling, which is left out, splits a partly filled f shell, and may change this gap markedly.", "The remaining notes are on the crystal's structure and ground state.", "A partly filled 5f shell has several states in r²SCAN, and a calculation can end in one that is up to 0.1 eV per atom above the lowest, with another gap and another ranking of the magnetic orders.", "The ground state's moments on neptunium are the spins alone, without the orbital moments that spin–orbit coupling brings. The real moments on neptunium, and their order, may be quite different, or they may vanish.", "r²SCAN puts the filled 5f levels of neptunium too high and the empty ones too low, so the real gap may be much wider than r²SCAN's, as it was by 1.5 to 2 eV in our tests of three dioxides.", "r²SCAN can choose the wrong magnetic order, or give one to a crystal that really has none."], "caution": "The crystal's structure or ground state is in some doubt; see the notes after the results.", "structure": {"cell": {"a": 7.77, "c": 17.703}, "sites": [["K", "6c", 0, 0, 0.3532], ["Np", "9d", 0.5, 0, 0.5], ["Ti", "3a", 0, 0, 0], ["O", "18h", 0.1207, 0.8793, 0.9392], ["O", "18h", 0.1274, 0.8726, 0.197]], "relaxed_in": "r²SCAN", "starting_structure": "a calculated one from the Alexandria database"}, "values": {"band_gap_eV": 3.37, "gap_type": "indirect, but nearly direct", "least_direct_gap_eV": 3.38, "band_gap_with_spin_orbit_eV": null}, "ground_state": {"method": "r²SCAN", "program": "dft", "energy_above_hull_meV_per_atom": 71, "band_gap_eV": 1.69, "band_gap_with_spin_orbit_eV": 1.34, "magnetic_order": "antiferromagnetic", "kind_of_order_is_decided_in_this_method": false}, "notes_on_the_results": {"notes": ["HSE06 with spin–orbit coupling isn't set up here for magnets. The change that the coupling makes in r²SCAN would leave a gap of 3.02 eV, but what it does to this partly filled shell there needn't hold in HSE06.", "The remaining notes are on the crystal's structure and ground state.", "The magnetic order is undecided, since the lowest states are too close to rank with confidence.", "The ground state's band edges weren't searched for again with spin–orbit coupling, so its gap with that may be too wide."]}, "run_times": {"this_property": ["HSE06 single point with band energies, 2 runs (36 atoms, 16 k-points, bands at 3 k-points, spin-polarised): 6.9 to 9.9 min each on 32 vCPUs (Intel Xeon).", "PBEsol+U single point, 2 runs (36 atoms, 4 k-points, spin-polarised): 29 to 41 s each on 4 vCPUs (Intel Xeon).", "PBEsol+U search for the lowest filling of the orbitals (36 atoms, 4 k-points, spin-polarised, light settings): 47 s on 4 vCPUs (Intel Xeon).", "Together these used 9.1 vCPU-hours."]}}